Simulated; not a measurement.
{"formula": "Cs2UNp2S6", "space_group": "C2/m", "property": "a calculation that gave no result", "of": {"calculation": "small strains"}, "method": {"name": "small strains, for the crystal as relaxed in r²SCAN+rVV10", "program": "The DFT code for the ground state"}, "notes": ["The remaining notes are on the crystal's structure and ground state.", "A partly filled 5f shell has several states in r²SCAN, and a calculation can end in one that is up to 0.1 eV per atom above the lowest, with another gap and another ranking of the magnetic orders.", "The ground state's moments on uranium and neptunium are the spins alone, without the orbital moments that spin–orbit coupling brings. The real moments on uranium and neptunium, and their order, may be quite different, or they may vanish.", "r²SCAN puts the filled 5f levels of uranium and neptunium too high and the empty ones too low, so the real gap may be much wider than r²SCAN's.", "r²SCAN+rVV10 can choose the wrong magnetic order, or give one to a crystal that really has none."], "caution": "The crystal's structure or ground state is in some doubt; see the notes after the results.", "structure": {"cell": {"a": 7.111, "b": 12.307, "c": 8.484, "beta": 106.33}, "sites": [["Cs", "4g", 0, 0.1683, 0], ["U", "2c", 0, 0, 0.5], ["Np", "4h", 0, 0.3337, 0.5], ["S", "4i", 0.2635, 0, 0.3209], ["S", "8j", 0.223, 0.1642, 0.6795]], "relaxed_in": "r²SCAN+rVV10", "starting_structure": "a calculated one from the Alexandria database"}, "ground_state": {"method": "r²SCAN+rVV10", "program": "dft", "energy_above_hull_meV_per_atom": 2, "magnetic_order": "ferromagnetic", "kind_of_order_is_decided_in_this_method": false}, "notes_on_the_results": {"notes": ["A strained cell's electrons did not reach self-consistency.", "The remaining notes are on the crystal's structure and ground state.", "The magnetic order is undecided, since an order that lay near or below parallel spins in rougher runs has no final run on this structure.", "A distortion to a lower symmetry strains the crystal by up to 0.2% and shifts atoms by up to 0.01 Å, which is averaged out in the structure that is given."]}, "run_times": {"this_calculation": ["r²SCAN+rVV10 relaxation in a fixed cell for the elastic constants, with its SCF unconverged, 13 runs (22 atoms, 168 k-points, spin-polarised): 8.0 to 37 min each on 16 vCPUs, summing to 3.4 h."]}}